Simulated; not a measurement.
{"formula": "TeO2", "space_group": "P4_12_12", "property": "self-trapping of a carrier as a small polaron", "of": {"carrier": "hole"}, "method": {"name": "r²SCAN supercell at one k-point, searched from several distortions in PBEsol, with the carrier's self-interaction avoided by taking its energy from an orbital of the distorted, neutral cell and its forces from a run with a twentieth of it, and corrected for the cell's size", "program": "VASP 6.6.1, with our DFT code for the permittivities, and pydefect 0.10.1 for the correction", "known_error": "In 34 cases in oxides and halides, of which only three were free holes, it agreed with measurement on whether a carrier traps itself."}, "notes": ["The supercell has 48 atoms, and its images lie 9.7 Å apart. In that cell, at one mean-value k-point, away from Γ, VASP relaxed five starting distortions with PBEsol, and then with r²SCAN the two lowest that stayed localised. In r²SCAN, at that k-point, the undistorted cell's highest filled orbital is 73% on O and 27% on Te, counting only what lies within spheres about the atoms. The hole's level is the energy of the highest filled orbital of the distorted, neutral cell.", "The values leave out spin–orbit coupling.", "The remaining notes are on the crystal's structure and ground state.", "The gap in r²SCAN is typically 20 to 30% too narrow, by our tests."], "caution": "Some of these results are doubtful; see the notes after them.", "values": {"trapping_energy_eV": null}, "structure": {"cell": {"a": 4.845, "c": 7.704}, "sites": [["Te", "4a", 0.0299, 0.0299, 0], ["O", "8b", 0.1389, 0.262, 0.184]], "relaxed_in": "r²SCAN", "starting_structure": "a calculated one from the Materials Project"}, "ground_state": {"method": "r²SCAN", "program": "our DFT code", "energy_above_hull_meV_per_atom": 0, "magnetic_order": "none"}, "notes_on_the_results": {"notes": ["The numbers below aren't settled, and the hole may not be trapped at all, since it is spread over many atoms, and bound only by the correction for the cell's size.", "The hole traps itself, and gains 0.36 eV over a free one at the valence-band top. Its level lies 1.15 eV above that edge, and the distortion costs 0.79 eV of that. In this small cell the hole is on the verge of spreading out, so these numbers are for the lowest-energy structure in which it stayed localised. The true polaron may be a little wider, with a slightly different energy, and its level's depth is less certain than usual.", "22% of its orbital is on one Te, with 32% in all on two O nearby. The Te's 4 bonds to O, of 1.88 to 2.12 Å, shorten by between 0.03 and 0.09 Å.", "These energies already include pydefect's correction for the cell's small size, mostly for the ions' polarisation beyond it. It lowers the hole's energy by 0.37 eV and deepens its level by 0.68 eV, but those parts depend on the supercell, and only the totals belong to the crystal. The correction uses a high-frequency permittivity of 4.8 to 5.4 by axis, and a static permittivity of 20 to 24 by axis.", "Other starting structures left the hole on a single O (one with 2 Te neighbours), 0.23 eV higher.", "Hopping barrier: not settled, since at a hop's midpoint the carrier spreads too far for this cell to show whether it is still bound.", "Another form of this crystal is 1 meV per atom lower, so this one may be unstable to a distortion that this supercell can't hold.", "The remaining notes are on the crystal's structure and ground state.", "The crystal's relaxation began in space group P2_12_12_1 with 12 atoms in the primitive cell, and ended within 0.03 Å of the higher symmetry of space group P4_12_12."]}, "run_times": {"this_property": ["Our DFT code, r²SCAN single point, 2 runs (12 atoms): 14 s (75 k-points) and 18 s (216 k-points) on 4 vCPUs (AMD EPYC).", "Our DFT code, r²SCAN DFPT Γ-point phonons, permittivity and Born charges with their ground state (12 atoms, 75 k-points, further k-points of its own for the field's response): 28 s on 16 vCPUs (AMD EPYC).", "pydefect, finite-size charge corrections, 7 runs: 2 to 4 s each on 4 vCPUs (AMD EPYC), summing to 23 s."]}}